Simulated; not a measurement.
{"formula": "KEu(CO3)2", "space_group": "C2/c", "property": "relaxed structure and formation energy", "method": {"name": "r²SCAN", "program": "dft", "known_error": "On oxides and halides in our tests, it missed measured formation enthalpies by 0.07 eV per atom and volumes by 1% on average. Its competing phases and elements may have used any of our builds. Put on one zero, their energies agreed within 0.13 meV per atom in nine of ten, but about one magnetic run in fifty ended in another state."}, "notes": ["A learned potential took the relaxation's first steps, and DFT finished it. No distortion of lower symmetry was looked for, except any that an order of spins or orbitals brings, so the crystal may be unstable against one.", "The hull is built from a list of measured and predicted phases of these elements, in the same method. Most of those were relaxed by a learned potential and then loosely by DFT, which in a few left the potential's cell as it was.", "A label such as O1 counts that element's sites, in the structure's order.", "Our list of phases has no other structure of this formula, so none was compared.", "r²SCAN puts Eu's filled 4f levels too high, which narrows the gap of a compound of divalent Eu or closes it, and its volume can be 5% too small. It also binds trivalent Eu too weakly, by about 0.6 eV for each Eu atom beyond its usual error, in our test against measurement.", "Beside the open 4f shell of trivalent Ce, Eu or Yb, the gap in r²SCAN usually opens at the 4f levels, and was 4 to 8 times too narrow in our tests on five oxides.", "r²SCAN can choose the wrong magnetic order, or give one to a crystal that really has none."], "caution": "Some of these results are doubtful; see the notes after them.", "values": {"formation_energy_eV_per_atom": -2.144, "energy_above_hull_meV_per_atom": 0, "cohesive_energy_eV_per_atom": 5.67, "band_gap_eV": 0.3, "gap_is_direct": false, "least_direct_gap_eV": 0.42, "density_g_per_cm3": 3.83, "volume_Å3_per_atom": 13.5, "magnetic_order": "ferromagnetic", "kind_of_order_is_decided_in_this_method": true, "net_moment_μB_per_formula_unit": 6.0, "dimensions_of_bonding": 3, "is_polar": false, "nearest_neighbours_Å": {"C–O": 1.27, "Eu–O": 2.36, "K–O": 2.79}, "neighbours": {"K": "10 O at 2.79 to 3.12 Å", "Eu": "8 O at 2.36 to 2.50 Å", "C": "3 O (1 at 1.27, 1 at 1.28 and 1 at 1.31 Å)", "O1": "1 C at 1.31 Å, 2 Eu at 2.38 and 2.50 Å and 1 K at 2.87 Å", "O2": "1 C at 1.27 Å, 1 Eu at 2.36 Å and 2 K at 3.08 and 3.12 Å", "O3": "1 C at 1.28 Å, 1 Eu at 2.46 Å and 2 K at 2.79 and 2.81 Å"}, "shortest_distances_of_other_pairs_Å": {"K–C": 3.16, "Eu–Eu": 3.97}, "lowest_mixture_of_other_formulas": [{"formula": "Eu2(CO3)3", "space_group": "C2", "share_of_atoms": 0.7, "formation_energy_eV_per_atom": -2.18, "structure_is_by_analogy": true}, {"formula": "K2CO3", "space_group": "P2_1/c", "share_of_atoms": 0.3, "formation_energy_eV_per_atom": -1.914, "structure_is_from": "the Materials Project"}], "energy_above_that_mixture_meV_per_atom": -44}, "structure": {"cell": {"a": 8.579, "b": 9.697, "c": 6.961, "beta": 111.19}, "sites": [["K", "4e", 0, 0.1301, 0.25], ["Eu", "4e", 0, 0.5981, 0.25], ["C", "8f", 0.2372, 0.3825, 0.2656], ["O", "8f", 0.0915, 0.3867, 0.1156], ["O", "8f", 0.1707, 0.223, 0.7079], ["O", "8f", 0.2234, 0.0131, 0.6141]], "relaxed_in": "r²SCAN", "before_relaxation": {"source": "a calculated one from the Alexandria database", "space_group": "C2/c", "cell": {"a": 8.632, "b": 9.995, "c": 7.19, "beta": 110.53}, "sites": [["K", "4e", 0, 0.1255, 0.25], ["Eu", "4e", 0, 0.5969, 0.25], ["C", "8f", 0.2328, 0.3763, 0.2557], ["O", "8f", 0.0898, 0.3835, 0.1097], ["O", "8f", 0.1784, 0.2294, 0.7197], ["O", "8f", 0.2241, 0.0232, 0.6244]]}}, "notes_on_the_results": {"notes": ["Through its 8 O, Eu shares edges with 2 Eu and 2 C, and corners with 4 C. Through its 3 O, C shares an edge with 1 Eu, and corners with 2 Eu. That count leaves out K.", "The formation energy is relative to bcc K, distorted bcc Eu (antiferromagnetic in r²SCAN), graphite and O₂ molecules.", "Its Eu has a moment of about 6 μB, which marks it as trivalent, or nearly so. The real trivalent ion has no moment in its ground state, since its orbital moment, which is left out here, cancels its spin. r²SCAN also puts its one empty majority-spin 4f level at or just above the Fermi level, which closes any real gap or makes it far too narrow.", "The band gap is indirect, from Γ to a point near k = (0, 0.74, 0). Both edges of the gap belong to the majority spin. The least direct gap within one spin lies at Γ. Here k is in the reciprocal axes of the conventional cell."]}, "run_times": {"relaxation_and_ground_state": ["The learned potential PET-OMat, first guess at the structure, which DFT may not use (20 atoms): 11 s on 4 vCPUs (AMD EPYC).", "r²SCAN single point, 5 runs (20 atoms, spin-polarised): from 15 s (48 k-points, light settings) to 64 s (36 k-points) on 4 vCPUs (Intel Xeon), summing to 2.2 min.", "r²SCAN single point, 17 runs (spin-polarised): from 4 s (20 atoms, 50 k-points, light settings) to 3.1 min (40 atoms, 96 k-points) on 16 vCPUs, summing to 11 min.", "r²SCAN relaxation (20 atoms, 84 k-points, spin-polarised, 8 steps): 48 s on 16 vCPUs (Intel Xeon).", "r²SCAN single point with band energies, 2 runs (20 atoms, 192 k-points, spin-polarised): 55 s (bands at 13 k-points) and 71 s (bands at 156 k-points) on 16 vCPUs (Intel Xeon).", "Together these used 3.9 vCPU-hours."]}}